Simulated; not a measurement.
{"material": "amorphous Nb₀.₇Si₀.₃O₂.₃₅ on InAlAs₂", "family": "amorphous insulators on silicon, germanium and other cubic channels", "design": {"channel": "InAlAs2", "host": "Nb", "guest": "Si", "share": 0.3, "nitrogen": 0}, "what": "one periodic stack of amorphous Nb₀.₇Si₀.₃O₂.₃₅ and InAlAs₂(001), with two interfaces", "formula": "Al24In24Nb30As40O113Si13", "method": "A stack is periodic, with two abrupt interfaces on InAlAs₂(001), and has no native oxide, interlayer, hydrogen or fixed charge. Both of the channel's faces end in Al and In. The insulator has just enough extra anions to take the electrons of the faces' cut bonds. The channel is an unstrained, ordered cell of eight atoms, and not a random alloy. The insulator was melted and quenched between the faces by the learned potential PET-MAD, with every mass set to 25 u, under restraints that keep the channel whole, its back bonds free of anions, the anions apart and the film unpolarised. Then r²SCAN relaxed it for up to about eight steps at one k-point, with the channel's inner planes held, and lined up the two sides by the potentials at their atoms. The insulator's edges are medians over 6 cells of the glass alone, which PET-MAD quenched and r²SCAN relaxed. They are from PBE0 with 1/ε∞ of exact exchange, in one snapshot of PET-MAD's zero-point and 300 K vibrations. The channel's edges are HSE06's at r²SCAN's lattice, with the valence edge raised as spin–orbit coupling raises r²SCAN's. The code is our DFT code, but for the channel's lattice and spin–orbit shift and the glass's ε∞, which are VASP's.", "check_against_measurements": {"summary": "This method failed its check, against internal photoemission from one group on 12 channels and photoemission from seven groups on silicon. Between channels, a change in the insulator's conduction edge over the channel's valence edge was 0.68 eV off (root mean square), where 0.5 was allowed and predicting no change gives 0.70. A change of insulator was 0.69 eV off for electrons, against 0.64, and 0.87 for holes, against 0.92. Without silica, both were about twice as far off as predicting no change. Against internal photoemission, the conduction edges of insulators other than silica lay 0.5 eV too low on silicon, on average, and 0.5 eV too high on germanium. Barriers for holes were 0.7 eV too high on average, and Al₂O₃'s and HfO₂'s on silicon 0.9 to 2.3 eV too high. Nine of the alloy channels weren't compared, SiGe among them. The channel's gap, which the barrier for electrons subtracts, is unchecked, as are the density, the permittivity and the bonds.", "properties": {}}, "caveats": ["The potential feels no long-range field, and it sets where the ions near the interface end up, and so the interface's dipole. Melting eight pairs again in r²SCAN moved their mean barriers by up to 0.7 eV, and the standard errors leave that out.", "A stack has a gap if r²SCAN gives it over 0.3 eV at its one k-point. The others are averaged in, and the mean is unsound if they are the majority.", "By our own rule, a cell is partly crystallised if its cations' strongest Bragg peak is over half a perfect crystal's. Glassy ones have 0.15 to 0.4 of it, and some lie between.", "The hybrid's gaps of these glasses can miss those of real films by about 2 eV either way. Silica's is 9.9 eV against a measured 8.9 (Afanas'ev and Stesmans, 2000)."], "this_stack": {"electron_barrier_ev": 0.55, "hole_barrier_ev": 3.801, "r2scan_gap_at_one_k_point_ev": 0.897}, "mean_of_all_stacks": {"electron_barrier_ev": 0.411, "hole_barrier_ev": 3.941, "percent_with_a_gap": 90.0}, "partly_crystallised": false, "strongest_bragg_peak_of_the_cations": 0.248, "mean_atom_of_the_channel_faces": {"bonds_to_insulator_anions": 2.125, "bonds_to_insulator_cations": 0.0, "bonds_along_the_face": 0.0, "share_with_under_four_bonds": 0.062}, "largest_force_left_ev_angstrom": 0.101, "quench_ps": 13.8, "structure_from_learned_potential": {"lattice_angstrom": [[11.771, 0.0, 0.0], [0.0, 11.771, 0.0], [0.0, 0.0, 36.121]], "sites_fractional": [["Al", 0.9536, 0.992, 0.4125], ["In", 0.2774, 0.2776, 0.4092], ["Al", 0.9846, 0.4634, 0.4091], ["In", 0.2786, 0.7931, 0.4079], ["Al", 0.4674, 0.0174, 0.4117], ["In", 0.7693, 0.2694, 0.4075], ["Al", 0.4676, 0.5024, 0.4005], ["In", 0.7631, 0.7694, 0.3996], ["As", 0.1138, 0.367, 0.3662], ["As", 0.3813, 0.1357, 0.3642], ["As", 0.1031, 0.8844, 0.3728], ["As", 0.3732, 0.6441, 0.3622], ["As", 0.6105, 0.3771, 0.3685], ["As", 0.8762, 0.1231, 0.3657], ["As", 0.6026, 0.8863, 0.3694], ["As", 0.8923, 0.6194, 0.3683], ["Al", 0.0003, 0.247, 0.3261], ["In", 0.2436, 0.0011, 0.3283], ["Al", 0.0037, 0.7519, 0.3281], ["In", 0.2442, 0.499, 0.3268], ["Al", 0.5032, 0.2523, 0.3259], ["In", 0.7436, 0.9966, 0.3255], ["Al", 0.5023, 0.7552, 0.3253], ["In", 0.7491, 0.4996, 0.3272], ["As", 0.1142, 0.125, 0.2851], ["As", 0.3858, 0.375, 0.2851], ["As", 0.1142, 0.625, 0.2851], ["As", 0.3858, 0.875, 0.2851], ["As", 0.6142, 0.125, 0.2851], ["As", 0.8858, 0.375, 0.2851], ["As", 0.6142, 0.625, 0.2851], ["As", 0.8858, 0.875, 0.2851], ["Al", 0.0, 0.0, 0.2444], ["In", 0.25, 0.25, 0.2444], ["Al", 0.0, 0.5, 0.2444], ["In", 0.25, 0.75, 0.2444], ["Al", 0.5, 0.0, 0.2444], ["In", 0.75, 0.25, 0.2444], ["Al", 0.5, 0.5, 0.2444], ["In", 0.75, 0.75, 0.2444], ["As", 0.1142, 0.375, 0.2037], ["As", 0.3858, 0.125, 0.2037], ["As", 0.1142, 0.875, 0.2037], ["As", 0.3858, 0.625, 0.2037], ["As", 0.6142, 0.375, 0.2037], ["As", 0.8858, 0.125, 0.2037], ["As", 0.6142, 0.875, 0.2037], ["As", 0.8858, 0.625, 0.2037], ["Al", 0.0, 0.25, 0.1629], ["In", 0.25, 0.0, 0.1629], ["Al", 0.0, 0.75, 0.1629], ["In", 0.25, 0.5, 0.1629], ["Al", 0.5, 0.25, 0.1629], ["In", 0.75, 0.0, 0.1629], ["Al", 0.5, 0.75, 0.1629], ["In", 0.75, 0.5, 0.1629], ["As", 0.1142, 0.125, 0.1222], ["As", 0.3858, 0.375, 0.1222], ["As", 0.1142, 0.625, 0.1222], ["As", 0.3858, 0.875, 0.1222], ["As", 0.6142, 0.125, 0.1222], ["As", 0.8858, 0.375, 0.1222], ["As", 0.6142, 0.625, 0.1222], ["As", 0.8858, 0.875, 0.1222], ["Al", 0.0019, 0.0015, 0.0811], ["In", 0.2439, 0.2523, 0.0789], ["Al", 0.997, 0.502, 0.0791], ["In", 0.2417, 0.755, 0.0833], ["Al", 0.4948, 0.0088, 0.0829], ["In", 0.7521, 0.2514, 0.0804], ["Al", 0.5035, 0.4946, 0.0828], ["In", 0.7548, 0.7463, 0.0831], ["As", 0.0993, 0.3694, 0.0361], ["As", 0.3892, 0.1292, 0.0378], ["As", 0.1061, 0.8687, 0.041], ["As", 0.3807, 0.621, 0.0485], ["As", 0.6144, 0.3765, 0.0377], ["As", 0.9034, 0.141, 0.0402], ["As", 0.6058, 0.8728, 0.0472], ["As", 0.8924, 0.6398, 0.0388], ["Al", 0.9987, 0.2659, 0.9753], ["In", 0.2809, 0.9546, 0.0084], ["Al", 0.0188, 0.744, 0.984], ["In", 0.2649, 0.4836, 0.0075], ["Al", 0.4789, 0.2759, 0.9952], ["In", 0.754, 0.0017, 0.0192], ["Al", 0.4819, 0.7511, 0.0084], ["In", 0.7241, 0.5429, 0.0045], ["O", 0.4695, 0.8318, 0.5595], ["O", 0.3775, 0.0916, 0.5524], ["O", 0.9614, 0.6852, 0.4776], ["O", 0.8199, 0.0028, 0.5991], ["Nb", 0.6946, 0.5053, 0.8692], ["O", 0.4904, 0.4369, 0.7389], ["O", 0.1217, 0.5342, 0.7275], ["O", 0.6554, 0.0987, 0.6508], ["O", 0.3614, 0.6151, 0.7391], ["O", 0.1854, 0.3921, 0.8559], ["O", 0.5848, 0.4097, 0.8497], ["O", 0.7938, 0.4228, 0.8959], ["Nb", 0.173, 0.3002, 0.9031], ["O", 0.4842, 0.7546, 0.4928], ["O", 0.6432, 0.8252, 0.9351], ["O", 0.5583, 0.2118, 0.5823], ["O", 0.2696, 0.4246, 0.7764], ["O", 0.6199, 0.0053, 0.7201], ["Si", 0.2575, 0.7596, 0.6743], ["O", 0.5323, 0.1216, 0.4388], ["O", 0.4532, 0.0629, 0.6771], ["Nb", 0.0595, 0.518, 0.8573], ["O", 0.7274, 0.1888, 0.4654], ["O", 0.7729, 0.6123, 0.6759], ["Nb", 0.4923, 0.1472, 0.9072], ["O", 0.1545, 0.1475, 0.4282], ["Nb", 0.0849, 0.147, 0.4727], ["O", 0.3879, 0.3352, 0.8283], ["O", 0.5894, 0.2186, 0.7122], ["O", 0.7871, 0.3488, 0.7634], ["Nb", 0.9252, 0.9882, 0.9367], ["Si", 0.3964, 0.9583, 0.6545], ["O", 0.6512, 0.6532, 0.8839], ["O", 0.9351, 0.7525, 0.6972], ["Si", 0.5198, 0.3048, 0.8292], ["O", 0.946, 0.086, 0.4511], ["Si", 0.3935, 0.7838, 0.5258], ["O", 0.6482, 0.383, 0.5422], ["O", 0.3205, 0.4185, 0.6847], ["O", 0.285, 0.8641, 0.5191], ["O", 0.4946, 0.9011, 0.6281], ["O", 0.3224, 0.6412, 0.6637], ["O", 0.5514, 0.1343, 0.5106], ["O", 0.1643, 0.64, 0.8956], ["Nb", 0.6172, 0.3817, 0.5953], ["O", 0.6789, 0.8263, 0.5895], ["Si", 0.5099, 0.1197, 0.5524], ["Nb", 0.5878, 0.6728, 0.9318], ["O", 0.5772, 0.2832, 0.7896], ["O", 0.0437, 0.7515, 0.7744], ["O", 0.5235, 0.2165, 0.9526], ["Nb", 0.2036, 0.0054, 0.9114], ["Nb", 0.8692, 0.8086, 0.4844], ["O", 0.8769, 0.8754, 0.4317], ["Nb", 0.3991, 0.5256, 0.5575], ["O", 0.9553, 0.1328, 0.9549], ["O", 0.9438, 0.5914, 0.8845], ["O", 0.364, 0.4232, 0.4189], ["O", 0.2061, 0.2318, 0.5484], ["O", 0.3541, 0.8567, 0.6817], ["O", 0.3587, 0.0735, 0.9047], ["Nb", 0.3987, 0.4624, 0.9259], ["O", 0.7503, 0.0093, 0.9622], ["O", 0.3729, 0.3804, 0.5397], ["O", 0.8809, 0.381, 0.4268], ["Nb", 0.0384, 0.6858, 0.7326], ["Nb", 0.9045, 0.511, 0.9323], ["O", 0.3378, 0.3144, 0.9106], ["O", 0.1771, 0.0061, 0.5678], ["O", 0.4363, 0.6955, 0.9232], ["O", 0.9427, 0.8675, 0.9693], ["O", 0.2203, 0.7099, 0.457], ["O", 0.201, 0.0232, 0.9599], ["Nb", 0.8272, 0.1082, 0.5036], ["O", 0.5442, 0.6029, 0.4289], ["O", 0.6876, 0.4198, 0.6975], ["O", 0.5638, 0.3284, 0.4754], ["O", 0.5529, 0.4946, 0.9263], ["O", 0.9849, 0.6146, 0.961], ["O", 0.5824, 0.0147, 0.5727], ["Nb", 0.2369, 0.3408, 0.5091], ["O", 0.727, 0.8221, 0.6827], ["O", 0.7225, 0.7423, 0.4643], ["Si", 0.6773, 0.5193, 0.6672], ["O", 0.3081, 0.2712, 0.4725], ["O", 0.2902, 0.5549, 0.9519], ["Si", 0.2431, 0.1009, 0.5432], ["Nb", 0.2698, 0.4919, 0.7308], ["O", 0.3219, 0.5089, 0.6037], ["Nb", 0.6641, 0.8527, 0.7301], ["Nb", 0.4008, 0.5044, 0.6499], ["Nb", 0.1215, 0.8687, 0.5312], ["O", 0.0726, 0.5281, 0.4414], ["O", 0.7477, 0.2728, 0.6089], ["O", 0.56, 0.7353, 0.7479], ["O", 0.5452, 0.5655, 0.668], ["Nb", 0.8373, 0.4871, 0.7831], ["O", 0.4421, 0.572, 0.808], ["O", 0.9713, 0.13, 0.519], ["O", 0.7689, 0.8535, 0.7624], ["O", 0.5368, 0.5322, 0.5807], ["O", 0.0215, 0.873, 0.5783], ["O", 0.8075, 0.9527, 0.9008], ["O", 0.7547, 0.1459, 0.5472], ["Nb", 0.137, 0.9438, 0.6193], ["O", 0.7695, 0.5516, 0.8274], ["O", 0.3639, 0.5158, 0.8782], ["O", 0.1592, 0.7535, 0.9652], ["O", 0.1124, 0.716, 0.5288], ["O", 0.287, 0.0041, 0.6322], ["O", 0.5329, 0.204, 0.8607], ["O", 0.7058, 0.477, 0.6253], ["O", 0.3931, 0.3862, 0.9796], ["O", 0.9689, 0.4652, 0.8175], ["Nb", 0.5141, 0.5872, 0.7624], ["Nb", 0.5927, 0.6465, 0.4738], ["O", 0.1563, 0.1541, 0.8866], ["Nb", 0.845, 0.8488, 0.5858], ["O", 0.1798, 0.7991, 0.639], ["O", 0.3842, 0.9125, 0.4284], ["O", 0.5811, 0.659, 0.9864], ["Nb", 0.6282, 0.3481, 0.7415], ["O", 0.2631, 0.8611, 0.9018], ["O", 0.3857, 0.8344, 0.9856], ["O", 0.9125, 0.3828, 0.9646], ["Si", 0.8283, 0.7361, 0.6708], ["O", 0.0423, 0.0141, 0.6466], ["O", 0.6627, 0.5228, 0.7673], ["O", 0.8488, 0.7809, 0.5382], ["O", 0.5918, 0.0251, 0.9091], ["O", 0.0417, 0.4134, 0.9019], ["O", 0.4974, 0.3764, 0.6293], ["O", 0.8671, 0.7586, 0.6277], ["O", 0.9043, 0.575, 0.7492], ["O", 0.0878, 0.2988, 0.4858], ["Si", 0.5872, 0.1922, 0.4717], ["Si", 0.6052, 0.4297, 0.5027], ["O", 0.5049, 0.5292, 0.5067], ["O", 0.7942, 0.9578, 0.4998], ["O", 0.1314, 0.2838, 0.9524], ["Nb", 0.2537, 0.7119, 0.9268], ["Nb", 0.3091, 0.4817, 0.8275], ["O", 0.1958, 0.062, 0.5023], ["Si", 0.5809, 0.0986, 0.6896], ["O", 0.7597, 0.5788, 0.948], ["Nb", 0.1209, 0.6184, 0.4798], ["O", 0.0449, 0.9629, 0.9039], ["O", 0.342, 0.6639, 0.54], ["O", 0.1744, 0.7457, 0.7089], ["O", 0.0188, 0.8977, 0.4943], ["Nb", 0.7096, 0.1261, 0.6008], ["O", 0.1817, 0.5813, 0.8267], ["O", 0.1973, 0.5003, 0.5072], ["Si", 0.5557, 0.8847, 0.5887], ["Si", 0.6928, 0.9487, 0.9261], ["O", 0.6944, 0.5186, 0.4838]]}, "structure_after_r2scan": {"lattice_angstrom": [[11.771, 0.0, 0.0], [0.0, 11.771, 0.0], [0.0, 0.0, 36.121]], "sites_fractional": [["Al", 0.9605, 0.9832, 0.41], ["In", 0.2843, 0.269, 0.4081], ["Al", 0.9859, 0.4605, 0.4077], ["In", 0.2837, 0.7869, 0.4071], ["Al", 0.4759, 0.0076, 0.4102], ["In", 0.7726, 0.266, 0.4059], ["Al", 0.4704, 0.4967, 0.4002], ["In", 0.7648, 0.7598, 0.3991], ["As", 0.1172, 0.3595, 0.3669], ["As", 0.3879, 0.1289, 0.3638], ["As", 0.108, 0.8771, 0.3719], ["As", 0.3761, 0.6386, 0.3622], ["As", 0.6123, 0.3721, 0.3683], ["As", 0.88, 0.1192, 0.3653], ["As", 0.6073, 0.8799, 0.3694], ["As", 0.8952, 0.6157, 0.3673], ["Al", 0.0006, 0.2458, 0.3257], ["In", 0.2441, 0.0003, 0.3281], ["Al", 0.0037, 0.7505, 0.3272], ["In", 0.2426, 0.4963, 0.327], ["Al", 0.503, 0.251, 0.3253], ["In", 0.7439, 0.9962, 0.3254], ["Al", 0.502, 0.753, 0.3251], ["In", 0.7483, 0.4984, 0.3269], ["As", 0.1142, 0.125, 0.2851], ["As", 0.3858, 0.375, 0.2851], ["As", 0.1142, 0.625, 0.2851], ["As", 0.3858, 0.875, 0.2851], ["As", 0.6142, 0.125, 0.2851], ["As", 0.8858, 0.375, 0.2851], ["As", 0.6142, 0.625, 0.2851], ["As", 0.8858, 0.875, 0.2851], ["Al", 0.0, 0.0, 0.2444], ["In", 0.25, 0.25, 0.2444], ["Al", 0.0, 0.5, 0.2444], ["In", 0.25, 0.75, 0.2444], ["Al", 0.5, 0.0, 0.2444], ["In", 0.75, 0.25, 0.2444], ["Al", 0.5, 0.5, 0.2444], ["In", 0.75, 0.75, 0.2444], ["As", 0.1142, 0.375, 0.2037], ["As", 0.3858, 0.125, 0.2037], ["As", 0.1142, 0.875, 0.2037], ["As", 0.3858, 0.625, 0.2037], ["As", 0.6142, 0.375, 0.2037], ["As", 0.8858, 0.125, 0.2037], ["As", 0.6142, 0.875, 0.2037], ["As", 0.8858, 0.625, 0.2037], ["Al", 0.0, 0.25, 0.1629], ["In", 0.25, 0.0, 0.1629], ["Al", 0.0, 0.75, 0.1629], ["In", 0.25, 0.5, 0.1629], ["Al", 0.5, 0.25, 0.1629], ["In", 0.75, 0.0, 0.1629], ["Al", 0.5, 0.75, 0.1629], ["In", 0.75, 0.5, 0.1629], ["As", 0.1142, 0.125, 0.1222], ["As", 0.3858, 0.375, 0.1222], ["As", 0.1142, 0.625, 0.1222], ["As", 0.3858, 0.875, 0.1222], ["As", 0.6142, 0.125, 0.1222], ["As", 0.8858, 0.375, 0.1222], ["As", 0.6142, 0.625, 0.1222], ["As", 0.8858, 0.875, 0.1222], ["Al", 0.0064, 0.9982, 0.0801], ["In", 0.2474, 0.2486, 0.0792], ["Al", 0.0027, 0.498, 0.0798], ["In", 0.2455, 0.751, 0.0831], ["Al", 0.4974, 0.0056, 0.0826], ["In", 0.7556, 0.2478, 0.0803], ["Al", 0.5054, 0.4927, 0.0821], ["In", 0.7568, 0.7448, 0.0826], ["As", 0.0991, 0.3612, 0.0366], ["As", 0.3898, 0.1213, 0.0369], ["As", 0.1092, 0.8624, 0.0394], ["As", 0.3835, 0.6175, 0.0463], ["As", 0.6163, 0.3683, 0.0372], ["As", 0.9058, 0.1383, 0.0371], ["As", 0.606, 0.8692, 0.0456], ["As", 0.9006, 0.6371, 0.0386], ["Al", 0.9933, 0.2418, 0.9743], ["In", 0.2872, 0.9428, 0.006], ["Al", 0.0239, 0.7301, 0.9838], ["In", 0.2652, 0.4727, 0.0087], ["Al", 0.4834, 0.2621, 0.9943], ["In", 0.7551, 0.9966, 0.0165], ["Al", 0.4879, 0.7444, 0.0057], ["In", 0.7377, 0.5284, 0.0062], ["O", 0.4858, 0.8043, 0.5614], ["O", 0.3914, 0.0766, 0.5514], ["O", 0.9728, 0.6742, 0.4763], ["O", 0.8413, 0.9846, 0.5969], ["Nb", 0.7205, 0.502, 0.8606], ["O", 0.5122, 0.4141, 0.7388], ["O", 0.1556, 0.5091, 0.7261], ["O", 0.6725, 0.0771, 0.6487], ["O", 0.3872, 0.5927, 0.7387], ["O", 0.2019, 0.3783, 0.8565], ["O", 0.6232, 0.3927, 0.8422], ["O", 0.8085, 0.4216, 0.8923], ["Nb", 0.1815, 0.2869, 0.9054], ["O", 0.4968, 0.7391, 0.4932], ["O", 0.6495, 0.7938, 0.931], ["O", 0.5748, 0.194, 0.5807], ["O", 0.2953, 0.3997, 0.7773], ["O", 0.6334, 0.9778, 0.7163], ["Si", 0.2822, 0.7416, 0.6736], ["O", 0.5434, 0.1101, 0.4374], ["O", 0.4685, 0.0518, 0.6754], ["Nb", 0.0813, 0.5083, 0.8567], ["O", 0.7392, 0.1773, 0.4642], ["O", 0.7974, 0.5867, 0.6747], ["Nb", 0.5091, 0.1261, 0.9061], ["O", 0.1688, 0.1262, 0.4271], ["Nb", 0.0993, 0.1261, 0.4712], ["O", 0.416, 0.3152, 0.8291], ["O", 0.6149, 0.1949, 0.7112], ["O", 0.8107, 0.3248, 0.7629], ["Nb", 0.9323, 0.9671, 0.9324], ["Si", 0.413, 0.9445, 0.6537], ["O", 0.6485, 0.6242, 0.8821], ["O", 0.9644, 0.7215, 0.6945], ["Si", 0.5477, 0.284, 0.8282], ["O", 0.9571, 0.0735, 0.4496], ["Si", 0.4079, 0.7636, 0.527], ["O", 0.666, 0.3664, 0.5404], ["O", 0.3483, 0.398, 0.6835], ["O", 0.302, 0.8476, 0.5213], ["O", 0.5125, 0.8873, 0.6279], ["O", 0.3504, 0.6251, 0.6631], ["O", 0.5644, 0.1187, 0.5093], ["O", 0.1839, 0.6288, 0.8944], ["Nb", 0.6367, 0.3615, 0.5937], ["O", 0.696, 0.8103, 0.5901], ["Si", 0.5244, 0.1025, 0.5511], ["Nb", 0.6084, 0.6353, 0.9348], ["O", 0.5977, 0.2542, 0.7879], ["O", 0.0647, 0.7191, 0.7726], ["O", 0.5264, 0.1942, 0.9523], ["Nb", 0.2167, 0.9917, 0.9086], ["Nb", 0.8828, 0.799, 0.4819], ["O", 0.887, 0.8641, 0.4301], ["Nb", 0.415, 0.5058, 0.5569], ["O", 0.9514, 0.1135, 0.9504], ["O", 0.9617, 0.5809, 0.8814], ["O", 0.3666, 0.4178, 0.4189], ["O", 0.2175, 0.2148, 0.5456], ["O", 0.3741, 0.8426, 0.6814], ["O", 0.3716, 0.0639, 0.8984], ["Nb", 0.4058, 0.4586, 0.9297], ["O", 0.7563, 0.979, 0.9596], ["O", 0.3837, 0.3637, 0.5381], ["O", 0.881, 0.3802, 0.4256], ["Nb", 0.0675, 0.6563, 0.7302], ["Nb", 0.9188, 0.4937, 0.9298], ["O", 0.3378, 0.3098, 0.914], ["O", 0.1893, 0.9931, 0.5678], ["O", 0.4434, 0.6452, 0.9289], ["O", 0.9535, 0.8522, 0.9662], ["O", 0.2312, 0.699, 0.4562], ["O", 0.2159, 0.0158, 0.9566], ["Nb", 0.8405, 0.0967, 0.5014], ["O", 0.5524, 0.5942, 0.4283], ["O", 0.7087, 0.3948, 0.696], ["O", 0.5749, 0.3151, 0.4745], ["O", 0.5627, 0.4665, 0.9337], ["O", 0.9869, 0.6027, 0.9588], ["O", 0.5963, 0.995, 0.5705], ["Nb", 0.2483, 0.3248, 0.5065], ["O", 0.7554, 0.7975, 0.6822], ["O", 0.7343, 0.7304, 0.4634], ["Si", 0.7005, 0.495, 0.6658], ["O", 0.3225, 0.2543, 0.4708], ["O", 0.2782, 0.534, 0.9526], ["Si", 0.2565, 0.084, 0.5421], ["Nb", 0.3027, 0.464, 0.7317], ["O", 0.3405, 0.4896, 0.6038], ["Nb", 0.6882, 0.8312, 0.7287], ["Nb", 0.4238, 0.4862, 0.649], ["Nb", 0.1363, 0.8558, 0.5301], ["O", 0.0804, 0.5207, 0.4391], ["O", 0.7657, 0.2508, 0.6071], ["O", 0.5917, 0.7102, 0.7482], ["O", 0.5699, 0.5442, 0.6666], ["Nb", 0.8654, 0.4654, 0.7807], ["O", 0.4684, 0.5497, 0.8077], ["O", 0.9839, 0.118, 0.5173], ["O", 0.7948, 0.8446, 0.76], ["O", 0.5538, 0.5121, 0.5796], ["O", 0.04, 0.8535, 0.5779], ["O", 0.8143, 0.9229, 0.8978], ["O", 0.7676, 0.1275, 0.5456], ["Nb", 0.1538, 0.9214, 0.6186], ["O", 0.8008, 0.5573, 0.8206], ["O", 0.3894, 0.4929, 0.8776], ["O", 0.1648, 0.7358, 0.9654], ["O", 0.1248, 0.7037, 0.5268], ["O", 0.3028, 0.9858, 0.6311], ["O", 0.5646, 0.1922, 0.8623], ["O", 0.7278, 0.4548, 0.6235], ["O", 0.3985, 0.3761, 0.9808], ["O", 0.9923, 0.4484, 0.8164], ["Nb", 0.539, 0.5639, 0.7626], ["Nb", 0.6054, 0.6327, 0.4731], ["O", 0.168, 0.1439, 0.8862], ["Nb", 0.8615, 0.8293, 0.585], ["O", 0.2028, 0.7785, 0.6384], ["O", 0.388, 0.9069, 0.4274], ["O", 0.596, 0.6515, 0.9884], ["Nb", 0.653, 0.3246, 0.7411], ["O", 0.2811, 0.8457, 0.9035], ["O", 0.3889, 0.8204, 0.9807], ["O", 0.9176, 0.3666, 0.9616], ["Si", 0.8538, 0.7098, 0.6692], ["O", 0.0598, 0.9872, 0.6472], ["O", 0.6872, 0.4937, 0.7655], ["O", 0.8622, 0.7707, 0.537], ["O", 0.5994, 0.9974, 0.9075], ["O", 0.055, 0.4075, 0.902], ["O", 0.5179, 0.3566, 0.6275], ["O", 0.8873, 0.7338, 0.6258], ["O", 0.9328, 0.5416, 0.7443], ["O", 0.1028, 0.2801, 0.4821], ["Si", 0.599, 0.179, 0.4705], ["Si", 0.6202, 0.4156, 0.5015], ["O", 0.5203, 0.5144, 0.5066], ["O", 0.8073, 0.9463, 0.4972], ["O", 0.1279, 0.2624, 0.953], ["Nb", 0.2664, 0.6987, 0.9287], ["Nb", 0.3309, 0.4587, 0.8297], ["O", 0.2091, 0.0386, 0.5019], ["Si", 0.599, 0.0782, 0.6876], ["O", 0.7635, 0.5636, 0.9476], ["Nb", 0.1324, 0.6052, 0.4781], ["O", 0.059, 0.9481, 0.9014], ["O", 0.3542, 0.6428, 0.5394], ["O", 0.2015, 0.7253, 0.7088], ["O", 0.0326, 0.8853, 0.4929], ["Nb", 0.7276, 0.1049, 0.5988], ["O", 0.2071, 0.564, 0.8256], ["O", 0.2065, 0.4829, 0.5045], ["Si", 0.5717, 0.867, 0.5885], ["Si", 0.7004, 0.9178, 0.9238], ["O", 0.7072, 0.504, 0.4815]]}, "definitions": "The barrier for holes is the channel's valence edge less the insulator's, and that for electrons is the insulator's conduction edge less the channel's. By our own rule, the glass's valence edge passes over one filled level for every 20 anions, which in oxides usually puts it 0.2 to 0.7 eV under the highest, and with nitrogen can put it further. Its conduction edge passes over up to as many empty levels that are spread over fewer than ten atoms.", "run_times": ["r²SCAN and HSE06 on the channel's crystal in our DFT code (8 atoms): 322 s on 16 vCPUs (Intel Xeon).", "melt, quench and vibrations of the glass with PET-MAD, 6 runs (104 atoms): 1,826 to 2,383 s each on 4 vCPUs (AMD EPYC, Intel Xeon).", "r²SCAN relaxation of the glass in our DFT code, 6 runs (104 atoms): 190 to 416 s each on 16 vCPUs (AMD EPYC).", "levels of the glass in our DFT code, once with HSE06 and twice with dielectric-dependent PBE0, 6 runs (104 atoms): 345 to 528 s each on 16 vCPUs (AMD EPYC).", "melt and quench of the insulator on the channel with PET-MAD, 10 runs (244 atoms): 637 to 1,493 s each on 16 vCPUs (AMD EPYC, Intel Xeon).", "r²SCAN relaxation of the stack in our DFT code, 10 runs (244 atoms): 249 to 1,093 s each on 16 vCPUs (AMD EPYC, Intel Xeon)."]}